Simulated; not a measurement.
{"formula": "SrY2S4", "space_group": "Cmcm", "property": "point defect", "of": {"defect": "Li on Sr's site"}, "method": {"name": "r²SCAN+rVV10 supercell at one k-point, searched from several starting structures in PBEsol, corrected for its size, and set against HSE06's band edges", "program": "VASP 6.6.1, with our DFT code for the band edges and the permittivity, and pydefect 0.10.1 for the correction", "known_error": "Twenty-four acceptors' levels were 0.26 eV from measured ones on average, and mostly too deep; formation energies were 0.5 eV off for Schottky and Frenkel pairs, nearly all in halides, and a like calculation of neutral oxygen vacancies was 0.8 eV off."}, "notes": ["Charges from +1 to −1 were calculated, in a supercell of 70 atoms whose images lie 11.8 Å apart. There, at one mean-value k-point, away from Γ, VASP relaxed ten defect structures with PBEsol, and then, with r²SCAN+rVV10, the best at each charge that the defect held. A relaxation stops, often at its first step in the second functional, once it is predicted to gain under 4 meV more in the first or 8 meV in the second, and that gain is counted. One that runs out of steps may have up to 50 meV left. The size correction (after Kumagai and Oba) uses a static permittivity of 14 to 34 by axis.", "This Li has no valence electron left to give once the defect's charge is −1, so at +1 the further holes are on the host's atoms. Only the nearest neighbours are listed, so longer bonds may be left out.", "The remaining notes are on the crystal's structure and ground state.", "The gap in r²SCAN+rVV10 is typically 20 to 30% too narrow, by our tests."], "caution": "Some of these results are doubtful; see the notes after them.", "values": {"host_band_gap_eV": 2.24, "stable_charges": [1, -1], "transition_levels": [{"charges": "+1/-1", "above_valence_band_eV": 0.82, "below_conduction_band_eV": 1.42}], "formation_energy_with_fermi_level_at_valence_band_top_eV": {"+1": 0.35, "-1": 1.98}, "formation_energy_with_fermi_level_in_mid_gap_eV": 0.86, "growth_for_these_energies": {"favours_the_defect": "most", "chemical_potentials_from_elements_at_0_K_eV": {"Li": -2.44, "Sr": -5.06}, "in_equilibrium_with": ["solid YS₂ (structure by analogy)", "solid LiYS₂ from the Materials Project"]}}, "structure": {"cell": {"a": 3.956, "b": 12.995, "c": 13.351}, "sites": [["Sr", "4c", 0, 0.1124, 0.25], ["Y", "8f", 0, 0.3657, 0.0692], ["S", "4a", 0, 0, 0], ["S", "4c", 0, 0.4491, 0.25], ["S", "8f", 0, 0.2701, 0.615]], "relaxed_in": "r²SCAN+rVV10", "starting_structure": "a calculated one from the Alexandria database"}, "ground_state": {"method": "r²SCAN+rVV10", "program": "our DFT code", "energy_above_hull_meV_per_atom": 15, "magnetic_order": "none"}, "notes_on_the_results": {"notes": ["Aligned by the mean electrostatic potential, HSE06's valence-band top lies 0.38 eV below r²SCAN+rVV10's, and its conduction-band bottom 0.16 eV above r²SCAN+rVV10's, whose gap is 1.70 eV with the supercell's settings. Unless it is said below, a deep level stays put while those edges move, so its depth changes by that edge's shift.", "The level (+1/−1) takes more than one electron at once (negative U), and there the charge 0 lies 0.12 eV higher with its hole self-trapped (and its self-interaction taken out).", "At a charge of −1, it has 5 S at 2.48 to 3.11 Å, where Sr had 6 S at 2.90 to 3.08 Å (of which 2 S are now 4.04 Å away), and lies 1.1 Å off the site. At a charge of +1, it has 6 S at 2.78 to 2.86 Å, where Sr had 6 S at 2.90 to 3.08 Å, and lies 0.6 Å off the site, and 2 S atoms have moved 0.9 Å towards the defect's site, and two S have formed a bond of 2.11 Å.", "The following capture's numbers are only for information, and aren't settled, since one of its two states is never stable. At a charge of 0 the defect can capture an electron from the conduction-band bottom, which frees 1.55 eV. The atoms then move, by 3.8 amu^½ Å in mass-weighted distance, and give 0.88 eV to phonons, so the emission peaks at 0.66 eV. Of that relaxation, 0.19 eV is the correction for the cell's size, mostly for the ions' polarisation beyond it. The motion and its forces are only those within the cell. By the forces that set off that motion, the phonons' mean energy is 28 meV, and so the Huang–Rhys factor is 32. That makes the band 0.37 eV wide at half its height in the cold, and 0.53 eV at 300 K. The two states' parabolas cross 0.12 eV up, which is the classical barrier to capture without light. Any error in HSE06's gap passes into these energies. This capture is at the level (0/−1), 0.69 eV above the valence-band top and 1.55 eV below the conduction-band bottom. That isn't among the levels above, since the state at a charge of 0 misses being stable by 0.12 eV where it comes nearest. In that state the hole traps itself. It is shared by two S, which close from 3.74 to 3.04 Å and hold 39% of its orbital each.", "With the Fermi level at the valence-band top, the formation energy is 1.29 eV at a charge of 0. By these runs that charge is never stable.", "With the Fermi level less than 0.26 eV below the conduction-band bottom its energy is below zero, so it would form until it had pushed the Fermi level back.", "The remaining notes are on the crystal's structure and ground state.", "The crystal lies 15 meV per atom above another structure of this formula, one from the Materials Project in space group Pnma."]}, "run_times": {"this_property": ["Our DFT code, r²SCAN single point, 2 runs (14 atoms): 8 s (24 k-points) and 19 s (180 k-points) on 4 vCPUs (AMD EPYC).", "Our DFT code, r²SCAN single point with band energies (14 atoms, 24 k-points, bands at 82 k-points): 12 s on 16 vCPUs (AMD EPYC).", "Our DFT code, r²SCAN single point with band energies, 3 runs (14 atoms): from 11 s (24 k-points, bands at 10 k-points) to 17 s (96 k-points, bands at 4 k-points) on 4 vCPUs (AMD EPYC), summing to 42 s.", "Our DFT code, HSE06 single point with band energies (14 atoms, 24 k-points, bands at 1 k-point): 65 s on 16 vCPUs (AMD EPYC).", "Our DFT code, r²SCAN DFPT Γ-point phonons, permittivity and Born charges with their ground state (14 atoms, 48 k-points, further k-points of its own for the field's response): 69 s on 16 vCPUs (AMD EPYC).", "Our DFT code, r²SCAN DFPT Γ-point phonons with their ground state (14 atoms, 192 k-points): 68 s on 16 vCPUs (AMD EPYC).", "pydefect, finite-size charge corrections, 22 runs: 2 to 3 s each on 4 vCPUs, summing to 51 s.", "Its runs, timed or not, include those on the perfect crystal, and any on an element, but not those behind its hull of competing phases."]}}